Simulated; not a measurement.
{"formula": "Ag5NpCl12", "space_group": "P-1", "property": "Mössbauer parameters", "of": {"nucleus": "237Np"}, "method": {"name": "r²SCAN+rVV10", "program": "dft", "known_error": "In our tests its isomer shifts missed 6 measured ones by 6 mm/s on average, of a range of 92."}, "notes": ["The parameters are for atoms at rest. They are calculated with harder PAW data than usual. Velocities are for the γ ray of 59.54 keV. The coupling is eQVzz, for the ground level's tabulated quadrupole moment Q of +3886 mb (Stone, IAEA, INDC(NDS)-0833, 2021).", "The isomer shift is against NpAl₂, from the density at the nucleus by a straight line that is fitted to the measured shifts of 6 sites. So few sites, of which only one is in a metal, make the known error itself unsure. The one of Np(VI) was missed by 16 mm/s when it was left out of the fit. We haven't compared this nucleus's calculated couplings with measured ones.", "Spin–orbit coupling is left out, which can move the gradients at and beside Np. In our tests it moved some heavy elements' by next to nothing, and Bi's in Bi₂Se₃ by over half.", "The gradients are those of the magnetic state, whose order, uneven filling of the orbitals or slight distortion can give a site a gradient or an asymmetry that the structure's symmetry forbids.", "The remaining notes are on the crystal's structure and ground state.", "A partly filled 5f shell has several states in r²SCAN, and a calculation can end in one that is up to 0.1 eV per atom above the lowest, with another gap and another ranking of the magnetic orders.", "The ground state's moments on neptunium are the spins alone, without the orbital moments that spin–orbit coupling brings. The real moments on neptunium, and their order, may be quite different, or they may vanish.", "r²SCAN puts the filled 5f levels of neptunium too high and the empty ones too low, so the real gap may be much wider than r²SCAN's, as it was by 1.5 to 2 eV in our tests of three dioxides.", "r²SCAN+rVV10 can choose the wrong magnetic order, or give one to a crystal that really has none."], "caution": "The crystal's structure or ground state is in some doubt; see the notes after the results.", "values": {"sites": {"Np": {"isomer_shift_mm_per_s": -4, "quadrupole_coupling_mm_per_s": null}}}, "structure": {"cell": {"a": 6.489, "b": 6.49, "c": 11.966, "alpha": 77.5, "beta": 87.56, "gamma": 64.44}, "sites": [["Ag", "1a", 0, 0, 0], ["Ag", "2i", 0.3367, 0.8376, 0.4993], ["Ag", "2i", 0.3345, 0.3325, 0.0003], ["Np", "1g", 0, 0.5, 0.5], ["Cl", "2i", 0.016, 0.7667, 0.632], ["Cl", "2i", 0.0313, 0.3433, 0.8776], ["Cl", "2i", 0.3239, 0.1314, 0.6324], ["Cl", "2i", 0.3114, 0.5589, 0.368], ["Cl", "2i", 0.3014, -0.0095, 0.1248], ["Cl", "2i", 0.3657, 0.6755, 0.8754]], "relaxed_in": "r²SCAN+rVV10", "starting_structure": "a calculated one from the Alexandria database"}, "ground_state": {"method": "r²SCAN+rVV10", "program": "dft", "energy_above_hull_meV_per_atom": 24, "magnetic_order": "ferrimagnetic"}, "notes_on_the_results": {"notes": ["At Np the calculation gives a quadrupole coupling eQVzz of −19.64 mm/s, from Vzz = −10.0 at 43° to its shortest bond (to Cl) and η = 0.45, with Vzz in 10²¹ V/m².", "No quadrupole coupling is given as a value, since the f shell may be partly filled, and this calculation can't be relied on for which of its orbitals are filled.", "No hyperfine field is given, since at Np it usually comes mostly from the 5f electrons' orbital moment, which needs spin–orbit coupling.", "The remaining notes are on the crystal's structure and ground state.", "The crystal's relaxation moved far from the starting structure.", "A further run with spin–orbit coupling ended with markedly other moments than the ground state's, which may or may not be the coupling's doing."]}, "run_times": {"this_property": ["r²SCAN+rVV10 single point with electric field gradients (18 atoms, 96 k-points, spin-polarised, 800 eV cutoff): 26 min on 32 vCPUs (Intel Xeon)."]}}